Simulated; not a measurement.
{"formula": "Rh2Pt", "space_group": "Immm", "property": "plasma frequency and Fermi velocity", "method": {"name": "r²SCAN", "program": "The DFT code and BoltzTraP2 26.3.1", "known_error": "In our tests on 28 metals, its plasma frequencies missed the measured ones by 13% in the median and were mostly too high, most of all in the magnets Fe and FeSn, at 1.7 and 2.6 times the measured."}, "notes": ["BoltzTraP2 interpolated the bands from 5117 irreducible k-points. The sums over the Fermi surface are at 300 K, without spin–orbit coupling. The plasma frequency is Drude's, unscreened. All electrons are taken to have one mean free path λ, which isn't calculated. Correlations that make electrons heavier are left out."], "values": {"plasma_frequency_eV": 8.55, "rms_fermi_velocity_1e5_m_per_s": 5.13, "resistivity_times_mean_free_path_1e-16_ohm_m2": 3.68, "lowest_plasma_frequency_eV": 8.34, "highest_plasma_frequency_eV": 8.77, "resistivity_times_mean_free_path_along_best_axis_1e-16_ohm_m2": 3.45, "resistivity_times_mean_free_path_along_worst_axis_1e-16_ohm_m2": 3.9}, "structure": {"cell": {"a": 2.72, "b": 3.844, "c": 8.168}, "sites": [["Rh", "4i", 0, 0, 0.3315], ["Pt", "2a", 0, 0, 0]], "relaxed_in": "r²SCAN", "starting_structure": "a calculated one from the Alexandria database"}, "ground_state": {"method": "r²SCAN", "program": "dft", "energy_above_hull_meV_per_atom": 2, "magnetic_order": "none"}, "notes_on_the_results": {"notes": ["The plasma frequency is 8.77 eV along a, 8.51 along b and 8.34 along c, with a root mean square of 8.55. On their own k-mesh, these sums have 1.51 states per eV and atom at the Fermi level.", "The resistivity times λ is 3.45 × 10⁻¹⁶ Ω m² along a, 3.70 along b and 3.90 along c, with a harmonic mean of 3.68."]}, "run_times": {"this_property": ["r²SCAN single point with band energies, 8 runs (3 atoms, 1,080 k-points): from 10 s (bands at 290 k-points) to 41 s (bands at 1,706 k-points) on 4 vCPUs, summing to 2.3 min.", "r²SCAN single point with band energies (3 atoms, 1,080 k-points, bands at 1,874 k-points): 5 s on 16 vCPUs (AMD EPYC).", "BoltzTraP2, band interpolation and Boltzmann transport, 3 runs (3 atoms, 8 bands): from 17 s (290 irreducible k-points) to 31 s (1,874 irreducible k-points) on 4 vCPUs (AMD EPYC), summing to 69 s.", "BoltzTraP2, band interpolation and Boltzmann transport (3 atoms, 8 bands, 5,117 irreducible k-points): 78 s on 32 vCPUs (AMD EPYC).", "Together these used 57 vCPU-minutes."]}}